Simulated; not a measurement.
{"title": "On fluorinated bixbyite In₂O₃(111), with 3.4 F per nm², one In atom takes 3 I in exchange for the surface's halide", "sort": "ligand exchange", "process": "A model of a step in thermal atomic layer etching. Materials and reagents are varied systematically, so this pair needn't be a known or workable etch.", "surface": "fluorinated bixbyite In₂O₃(111), with 3.4 F per nm². The reacting atom is one of the top In atoms, chosen for its bonds to F. It starts with 3 O and 3 F as neighbours, of which no F is terminal.", "notation": "Each energy is that of its equation's right side less the left, so it's negative where energy is released. What isn't in square brackets is a gas.", "series": [{"series": "On fluorides and fluorinated surfaces, a metal atom takes 3 I in exchange for the surface's halide", "what_changes": "the surface", "here": "fluorinated bixbyite In₂O₃(111), with 3.4 F per nm²"}, {"series": "On fluorinated bixbyite In₂O₃(111), with 3.4 F per nm², one In atom takes 3 of an anionic ligand in exchange for the surface's halide", "what_changes": "the ligand", "here": "I"}, {"series": "On fluorinated bixbyite In₂O₃(111), with 3.4 F per nm², one In atom takes one I after another", "what_changes": "their number", "here": 3}, {"series": "On fluorides and fluorinated surfaces, a metal atom takes as many I as its valence", "what_changes": "the surface", "here": "fluorinated bixbyite In₂O₃(111), with 3.4 F per nm²"}], "method": {"slab": "The slab was cut from the bulk crystal, with 3 trilayers, of which the lowest is held. Some of the top layer's O were each exchanged for two F, at places that were sought with the learned potential PET-MAD and ranked in r²SCAN+rVV10. Its back has the same ending, which is held too. For this record DFT relaxed all but the 43 held atoms of the slab's 126 (In₄₈O₆₆F₁₂), in a periodic cell of 14.32 by 14.32 Å at 120° (1.78 nm²) that is 27.5 Å high.", "dft": "Plane-wave PAW DFT in our DFT code, with a cutoff of 570 eV (around which the plane waves fade out), a 2×2 mesh of k-points shifted from Γ by 0.5 and 0.5 of a step, Gaussian smearing of 0.02 eV and a dipole correction. Each gas is one molecule in a box, at the same cutoff. Structures were converged on r²SCAN+rVV10's own forces, to 0.03 eV/Å unless a doubt says otherwise, by our optimiser, in which a learned potential only chooses the next point. Each energy is then a single point with a search for lower electronic states, magnetic ones included. The values in HSE06-D3(BJ), rev-vdW-DF2, RPBE and ωB97M-V are such single points on r²SCAN+rVV10's structures, and not those methods' own minima or saddles. RPBE has no dispersion term, so can put a state that dispersion binds, as it does a large adsorbed molecule, far too high. VASP 6.6.1 repeated r²SCAN+rVV10's single points, with its own PAW datasets and a cutoff of 600 eV.", "search": "Each changed surface was searched with the potential PET-MAD-S 1.6, learned from r²SCAN without spin, with D3(BJ) added, in 432 to 576 relaxations from random starts, short hot dynamics, ligands placed anew and hops of anions. Only forms in which every ligand is whole and bonded to the reacting atom, and no other metal atom has moved by over 1.6 Å, were counted. Those counts include a deeper search, from new starts and with more moves of anions, for the surface with 2 I on its In atom and 2 F fewer, the surface with 3 I on its In atom and 3 F fewer and the surface without its In atom and 3 F. The vacancy was also searched without the limit on moves, which gained 0.1 eV at most. Molecules' shapes and spins were searched with the learned potential OrbMol-v2. DFT relaxed the lowest one or few of each, and its own lowest is given. A lower form may exist."}, "known_errors": ["This sort missed our check against the temperatures at which chlorosilanes and TiCl₄ begin to etch fluoride powders, which tests only an order. Over 17 cases, the energy of an atom's whole removal from one flat face in r²SCAN+rVV10 put 28 of 38 like pairs (74%) in the measured order, where the mark was 75% and chance gives 50%. Those cases rest on seven slabs, and no other ligand or sort of surface was tested.", "A search with twice the effort and another seed led DFT to a form of one of the changed surfaces over 0.1 eV lower in 11 of 46 repeated cases (by up to 1.33 eV). Those repeats were made without any deeper search. On halides, slabs with 1.5 to 2.1 times the atoms changed 12 cases' energies by 0.076 eV on average (2.1% of their mean size), and by at most 0.22. VASP, on the same structures and where it found the same total moments, changed 26 cases' energies by 0.035 eV on average (1.3% of their mean size), and by at most 0.18. A finer k-mesh changed 24 cases' energies by 0.007 eV on average (0.2% of their mean size), and by at most 0.08.", "With two or more ligands on the atom, one search alone can miss a far lower form. ", "Molecules and crystals passed our check of the changes between like cases, against measured or tabulated enthalpies, which include the vibrations that these energies lack. r²SCAN+rVV10's mean errors, with their shares of the enthalpies' mean size, were 0.17 eV (5%) for 19 sublimations of halides, 0.10 eV (9%) for 13 gaseous dimers and adducts, 0.31 eV (33%) for 9 gas reactions that each exchange two to four F for Cl (half of it from InF₃ alone) and 0.33 eV (35%) for 4 reactions that form gaseous acetylacetonates. In the first two groups its values mostly lie above the enthalpies. On r²SCAN+rVV10's structures the four shares were 4, 8, 50 and 52% in HSE06-D3(BJ); 11, 10, 39 and 46% in rev-vdW-DF2; 43, 42, 41 and 53% in RPBE; 4, 5, 35 and 24% in ωB97M-V.", "Energies are electronic ones, extrapolated to no smearing, with no zero-point, thermal or entropy terms and no spin–orbit coupling. They hold for this slab and coverage, and the slab's size wasn't varied for this case.", "These are differences between minima. No barrier was calculated, nor any decomposition of the ligands, and each gas is the one written molecule, though some would condense or form larger ones."], "values": [{"quantity": "energy to take up the last ligand from its acid", "definition": "[the surface with 2 I on its In atom and 2 F fewer] + HI → [the surface with 3 I on its In atom and 3 F fewer] + HF", "eV": {"r²SCAN+rVV10": -0.32, "HSE06-D3(BJ)": -0.72, "rev-vdW-DF2": -0.33, "RPBE": -0.03, "ωB97M-V": -0.39, "r²SCAN+rVV10 in VASP": -0.29}, "agreement": "The 4 methods with dispersion agree on the sign, and span 0.40 eV, or 125% of r²SCAN+rVV10's value."}, {"quantity": "energy for the atom to leave with its ligands", "definition": "[the surface with 3 I on its In atom and 3 F fewer] → [the surface without its In atom and 3 F] + InI₃", "eV": {"r²SCAN+rVV10": 5.07, "HSE06-D3(BJ)": 5.34, "rev-vdW-DF2": 4.07, "RPBE": 1.62, "ωB97M-V": 5.24, "r²SCAN+rVV10 in VASP": null}, "agreement": "The 4 methods with dispersion agree on the sign, and span 1.27 eV, or 25% of r²SCAN+rVV10's value. RPBE, without dispersion, has the same sign as r²SCAN+rVV10."}, {"quantity": "energy for the atom to leave as its plain halide", "definition": "[the starting surface] → [the surface without its In atom and 3 F] + InF₃", "eV": {"r²SCAN+rVV10": 6.65, "HSE06-D3(BJ)": 6.17, "rev-vdW-DF2": 5.54, "RPBE": 3.88, "ωB97M-V": 6.68, "r²SCAN+rVV10 in VASP": null}, "agreement": "The 4 methods with dispersion agree on the sign, and span 1.14 eV, or 17% of r²SCAN+rVV10's value. RPBE, without dispersion, has the same sign as r²SCAN+rVV10."}, {"quantity": "energy of the whole removal from this site", "definition": "[the starting surface] + 3 HI → [the surface without its In atom and 3 F] + InI₃ + 3 HF", "eV": {"r²SCAN+rVV10": 3.76, "HSE06-D3(BJ)": 2.9, "rev-vdW-DF2": 2.77, "RPBE": 1.2, "ωB97M-V": 3.76, "r²SCAN+rVV10 in VASP": null}, "agreement": "The 4 methods with dispersion agree on the sign, and span 0.99 eV, or 26% of r²SCAN+rVV10's value. RPBE, without dispersion, has the same sign as r²SCAN+rVV10."}, {"quantity": "dimerisation energy of the product", "definition": "2 InI₃ → (InI₃)₂", "eV": {"r²SCAN+rVV10": -1.11, "HSE06-D3(BJ)": -1.17, "rev-vdW-DF2": -0.93, "RPBE": -0.48, "ωB97M-V": -1.07, "r²SCAN+rVV10 in VASP": -1.09}, "agreement": "The 4 methods with dispersion agree on the sign, and span 0.24 eV, or 22% of r²SCAN+rVV10's value. RPBE, without dispersion, has the same sign as r²SCAN+rVV10."}, {"quantity": "energy to take up the last ligand from another reagent", "definition": "[the surface with 2 I on its In atom and 2 F fewer] + SiI₄ → [the surface with 3 I on its In atom and 3 F fewer] + SiFI₃", "eV": {"r²SCAN+rVV10": -0.89, "HSE06-D3(BJ)": -1.1, "rev-vdW-DF2": -0.83, "RPBE": -0.51, "ωB97M-V": -0.96, "r²SCAN+rVV10 in VASP": -0.86}, "agreement": "The 4 methods with dispersion agree on the sign, and span 0.27 eV, or 30% of r²SCAN+rVV10's value. RPBE, without dispersion, has the same sign as r²SCAN+rVV10."}, {"quantity": "energy of the whole removal from this site by that reagent", "definition": "[the starting surface] + 3 SiI₄ → [the surface without its In atom and 3 F] + InI₃ + 3 SiFI₃", "eV": {"r²SCAN+rVV10": 2.04, "HSE06-D3(BJ)": 1.78, "rev-vdW-DF2": 1.27, "RPBE": -0.25, "ωB97M-V": 2.03, "r²SCAN+rVV10 in VASP": null}, "agreement": "The 4 methods with dispersion agree on the sign, and span 0.77 eV, or 38% of r²SCAN+rVV10's value. RPBE, without dispersion, has the opposite sign to r²SCAN+rVV10."}], "notes": ["In the search for the surface with 2 I on its In atom and 2 F fewer, the learned potential met a form 0.98 eV below its own lowest, in which a ligand was no longer bonded to the reacting atom, and which DFT didn't calculate. That form was passed over, so the state may be metastable.", "In the search for the surface with 3 I on its In atom and 3 F fewer, the learned potential met a form 0.62 eV below its own lowest, in which a ligand was no longer bonded to the reacting atom, and which DFT didn't calculate. That form was passed over, so the state may be metastable.", "VASP gave no energy for the surface without its In atom and 3 F. Its self-consistent calculation didn't converge in its time."], "states": {"about": "All of these are r²SCAN+rVV10's, unless a key names another method. An atom's number is its place in the cell, and a bonded neighbour is any atom within about 1.3 times the sum of the covalent radii. A slab's gap and edges are those of the whole thin slab at its k-points, surface states and underside included, so they aren't the material's own. Those points omit Γ, so they can overstate even the slab's gap, and serve only to compare states. Where a molecule has no bound empty level, its LUMO is a state of its box. The dipole is the whole cell's, and is positive where its positive end is on top. Numbers differ from state to state. Positions are those of the reacting atom, its ligands and their bonded neighbours, or of the atoms around a vacancy, with the vacuum along +z.", "each": [{"state": "the starting surface", "formula": "In₄₈O₆₆F₁₂", "bonded_neighbours_Å": {"In102": "O85 2.11, O86 2.11, O84 2.11, F122 2.22, F123 2.22, F121 2.22"}, "bonds_that_tie_it_to_the_surface_Å": {"In102": [2.11, 2.11, 2.11, 2.22, 2.22, 2.22]}, "bader_charges_e": {"In102": 2.03}, "gap_eV": {"r²SCAN+rVV10": 1.99, "HSE06-D3(BJ)": 2.96}, "band_edges_from_the_vacuum_eV": {"r²SCAN+rVV10": {"highest_filled": -7.25, "lowest_empty": -5.26}, "HSE06-D3(BJ)": {"highest_filled": -7.94, "lowest_empty": -4.98}}, "dipole_e_Å": 0.04, "positions_Å": "O84 15.99 0.97 12.30; O85 14.33 -1.93 12.30; O86 12.65 0.96 12.30; In102 14.32 0.00 13.16; F121 14.38 1.89 14.32; F122 12.66 -0.89 14.32; F123 15.92 -0.99 14.32"}, {"state": "the surface with 2 I on its In atom and 2 F fewer", "formula": "In₄₈O₆₆I₂F₁₀", "other_starts_relaxed_by_dft_lie_higher_by_eV": [0.46], "bonded_neighbours_Å": {"In102": "O84 2.10, O85 2.10, O86 2.11, F121 2.24, I126 3.07, I125 3.09"}, "bonds_that_tie_it_to_the_surface_Å": {"In102": [2.1, 2.1, 2.11, 2.24]}, "ligands'_bonds_to_metal_atoms_Å": ["I: I125–In101 3.00, I125–In102 3.09, I125–In111 2.92", "I: I126–In100 3.12, I126–In102 3.07, I126–In109 2.84"], "rise_from_its_starting_place_Å": 0.08, "bader_charges_e": {"In102": 1.81, "I125": -0.43, "I126": -0.42, "sum over the ligands": -0.85}, "gap_eV": {"r²SCAN+rVV10": 2.04, "HSE06-D3(BJ)": 2.86}, "dipole_e_Å": 0.2}, {"state": "the surface with 3 I on its In atom and 3 F fewer", "formula": "In₄₈O₆₆I₃F₉", "bonded_neighbours_Å": {"In102": "O86 2.10, O85 2.10, O84 2.10, I124 3.13, I126 3.13, I125 3.14"}, "bonds_that_tie_it_to_the_surface_Å": {"In102": [2.1, 2.1, 2.1]}, "ligands'_bonds_to_metal_atoms_Å": ["I: I124–In101 3.03, I124–In102 3.13, I124–In111 2.87", "I: I125–In100 3.03, I125–In102 3.14, I125–In109 2.87", "I: I126–In99 3.03, I126–In102 3.13, I126–In110 2.87"], "rise_from_its_starting_place_Å": 0.12, "bader_charges_e": {"In102": 1.71, "I124": -0.43, "I125": -0.43, "I126": -0.43, "sum over the ligands": -1.29}, "gap_eV": {"r²SCAN+rVV10": 2.07, "HSE06-D3(BJ)": 2.91}, "band_edges_from_the_vacuum_eV": {"r²SCAN+rVV10": {"highest_filled": -7.03, "lowest_empty": -4.96}, "HSE06-D3(BJ)": {"highest_filled": -7.61, "lowest_empty": -4.69}}, "dipole_e_Å": 0.26, "positions_Å": "O84 15.96 0.96 12.40; O85 14.33 -1.90 12.40; O86 12.67 0.94 12.40; In99 17.88 -0.02 13.11; In100 12.56 3.10 13.11; In101 12.52 -3.07 13.11; In102 14.32 0.00 13.28; In109 16.28 3.00 13.49; In110 15.94 -3.20 13.49; In111 10.75 0.20 13.49; I124 12.36 -1.15 15.44; I125 14.31 2.27 15.44; I126 16.29 -1.12 15.44"}, {"state": "HI", "formula": "HI", "bonded_neighbours_Å": {"H1": "I2 1.61"}, "bader_charges_e": {"H1": -0.06, "I2": 0.06}}, {"state": "HF", "formula": "HF", "bonded_neighbours_Å": {"H1": "F2 0.92"}, "bader_charges_e": {"H1": 0.72, "F2": -0.72}}, {"state": "the surface without its In atom and 3 F", "formula": "In₄₇O₆₆F₉", "other_starts_relaxed_by_dft_lie_higher_by_eV": [0.38, 0.4, 0.47], "bonded_neighbours_Å": {"O86": "In110 2.06, In61 2.08, In100 2.13", "O85": "In109 2.06, In59 2.08, In101 2.13", "O84": "In108 2.06, In60 2.08, In99 2.13", "F120": "In110 2.12, In101 2.21", "F121": "In109 2.12, In99 2.21", "In110": "O86 2.06, O92 2.15, O89 2.15, O117 2.16, F120 2.12", "In109": "O85 2.06, O91 2.15, O88 2.15, O119 2.16, F121 2.12", "In108": "O84 2.06, O90 2.15, O87 2.15, O118 2.16, F122 2.12"}, "gap_eV": {"r²SCAN+rVV10": 1.71, "HSE06-D3(BJ)": 2.71}, "dipole_e_Å": 0.43, "positions_Å": "O84 16.06 0.93 12.23; O85 14.26 -1.97 12.23; O86 12.65 1.04 12.23; In108 16.14 2.71 13.27; In109 15.75 -2.93 13.27; In110 11.07 0.22 13.27; F120 12.13 -1.15 14.48; F121 16.41 -1.32 14.48"}, {"state": "InI₃", "formula": "InI₃", "bonded_neighbours_Å": {"In1": "I3 2.64, I4 2.64, I2 2.64"}, "bader_charges_e": {"In1": 1.12, "I2": -0.37, "I3": -0.37, "I4": -0.37}, "homo_lumo_gap_eV": {"r²SCAN+rVV10": 3.43, "HSE06-D3(BJ)": 4.08}, "positions_Å": "In1 8.23 8.17 8.59; I2 9.59 8.50 6.34; I3 6.42 6.26 8.76; I4 8.70 9.74 10.66"}, {"state": "InF₃", "formula": "InF₃", "bonded_neighbours_Å": {"In1": "F4 1.92, F3 1.92, F2 1.92"}, "bader_charges_e": {"In1": 2.05, "F4": -0.68}}, {"state": "(InI₃)₂", "formula": "In₂I₆", "bonded_neighbours_Å": {"In1": "I3 2.65, I4 2.65, I8 2.86, I2 2.87", "In5": "I6 2.65, I7 2.65, I2 2.86, I8 2.87"}, "bader_charges_e": {"In1": 1.15, "In5": 1.15, "I8": -0.39}}, {"state": "SiI₄", "formula": "SiI₄", "bonded_neighbours_Å": {"Si1": "I5 2.44, I3 2.44, I2 2.44, I4 2.44"}, "bader_charges_e": {"Si1": 2.04, "I5": -0.51}}, {"state": "SiFI₃", "formula": "SiI₃F", "bonded_neighbours_Å": {"Si1": "F2 1.58, I5 2.42, I3 2.42, I4 2.42"}, "bader_charges_e": {"Si1": 2.5, "F2": -0.87, "I5": -0.54}}]}, "run_times": ["r²SCAN+rVV10 relaxation in our DFT code, with the learned potential PET-MAD choosing the steps, 12 runs (122 to 126 atoms): 87 to 334 s each on 16 vCPUs (AMD EPYC, Intel Xeon).", "r²SCAN+rVV10 single point in our DFT code, with a search for lower electronic states, 12 runs (122 to 126 atoms): 194 to 793 s each on 16 vCPUs (AMD EPYC, Intel Xeon).", "search for low forms with the learned potential PET-MAD and D3(BJ), 9 runs (122 to 126 atoms): 960 to 3,901 s each on 16 vCPUs (AMD EPYC, Intel Xeon).", "search for low forms with the learned potential PET-MAD and D3(BJ) (126 atoms): 1,986 s on 32 vCPUs (AMD EPYC).", "rev-vdW-DF2 single point in our DFT code, with a search for lower electronic states, 5 runs (122 to 126 atoms): 163 to 375 s each on 16 vCPUs (AMD EPYC, AMD EPYC 9755).", "RPBE single point in our DFT code, with a search for lower electronic states, 5 runs (122 to 126 atoms): 143 to 698 s each on 16 vCPUs (AMD EPYC, Intel Xeon).", "HSE06-D3(BJ) single point in our DFT code, with a search for lower electronic states, 2 runs (122 to 126 atoms): 30 to 31 s each on one H200.", "ωB97M-V single point in our DFT code, with a search for lower electronic states, 2 runs (122 to 126 atoms): 99 to 112 s each on one H200.", "HSE06-D3(BJ) single point in our DFT code, with a search for lower electronic states, 3 runs (122 to 126 atoms): 34 to 38 s each on one H100.", "ωB97M-V single point in our DFT code, with a search for lower electronic states, 3 runs (122 to 126 atoms): 114 to 118 s each on one H100.", "search for a molecule's low forms with the learned potential OrbMol-v2, 7 runs (2 to 7 atoms): 9 to 20 s each on 8 vCPUs (AMD EPYC).", "r²SCAN+rVV10 relaxation of a molecule in our DFT code, with the learned potential OrbMol-v2 choosing the steps, 7 runs (2 to 8 atoms): 12 to 28 s each on 16 vCPUs (AMD EPYC, Intel Xeon).", "r²SCAN+rVV10 single point of a molecule in our DFT code, with a search for lower electronic states, 6 runs (2 to 5 atoms): 32 to 56 s each on 8 vCPUs (AMD EPYC).", "rev-vdW-DF2 single point of a molecule in our DFT code, with a search for lower electronic states, 6 runs (2 to 5 atoms): 18 to 25 s each on 8 vCPUs (AMD EPYC).", "RPBE single point of a molecule in our DFT code, with a search for lower electronic states, 6 runs (2 to 5 atoms): 9 to 13 s each on 8 vCPUs (AMD EPYC).", "HSE06-D3(BJ) single point of a molecule in our DFT code, with a search for lower electronic states, 3 runs (2 to 4 atoms): 19 to 23 s each on 8 vCPUs (AMD EPYC).", "ωB97M-V single point of a molecule in our DFT code, with a search for lower electronic states, 3 runs (2 to 4 atoms): 58 to 90 s each on 8 vCPUs (AMD EPYC).", "HSE06-D3(BJ) single point of a molecule in our DFT code, with a search for lower electronic states, 2 runs (4 to 8 atoms): 62 to 105 s each on 16 vCPUs (Intel Xeon).", "ωB97M-V single point of a molecule in our DFT code, with a search for lower electronic states, 2 runs (4 to 8 atoms): 134 to 185 s each on 16 vCPUs (AMD EPYC, Intel Xeon).", "r²SCAN+rVV10 single point of a molecule in our DFT code, with a search for lower electronic states (8 atoms): 92 s on 16 vCPUs (Intel Xeon).", "rev-vdW-DF2 single point of a molecule in our DFT code, with a search for lower electronic states (8 atoms): 67 s on 16 vCPUs (Intel Xeon).", "RPBE single point of a molecule in our DFT code, with a search for lower electronic states (8 atoms): 14 s on 16 vCPUs (AMD EPYC).", "HSE06-D3(BJ) single point of a molecule in our DFT code, with a search for lower electronic states, 2 runs (5 atoms): 11 to 17 s each on one H200.", "ωB97M-V single point of a molecule in our DFT code, with a search for lower electronic states, 2 runs (5 atoms): 18 to 20 s each on one H200."]}